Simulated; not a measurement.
{"material": "amorphous SiO₂/largely crystalline HfO₂ with an oxide layer of 50% Dy and 50% Ga", "family": "dipole layers between amorphous silica and largely crystalline hafnia", "design": {"dopant": "Ga", "codopant": "Dy", "share": 50}, "added_cations_1e14_per_cm2": {"Dy": 3.63, "Ga": 3.63}, "method": "Learned potentials made this structure. NEP89 quenched the two films, and PET-MAD relaxed them, and then, with every mass set to 25 u, melted the middle of the stack at 5000 K, held it at 3200 K for 4.5 ps, cooled it to 1400 K in 9 ps and then to 100 K, and relaxed it. r²SCAN in our DFT code at 500 eV (PAW, Γ point, dipole correction) then relaxed it for up to 12 steps, towards 0.12 eV/Å. Atoms tagged 0 stayed where the potentials put them, and those tagged 2 moved as one body. The undoped stacks' and crystalline oxides' values were calculated beforehand in our DFT code, with the same PAW files. A threshold shift is the vacuum step of a blank, which is the same stack with a layer of HfO₂, less this stack's. The learned potential is poor for open 4f shells, so it melted Y in place of Dy, and only the DFT relaxation tells the two apart. There Dy is trivalent, with its 4f electrons held in the core, so their levels are left out of the gap.", "check_against_measurements": "This method missed its check: for six elements, differences between mean shifts were 0.32 V off, where 0.25 was allowed and predicting no change gives 0.44. That supports a large change's direction, and not its size. The other quantities are unchecked. Measured with Dy alone, in other stacks: about −0.25 V from a 1 nm cap, of which an unknown share reached the interface (Van Elshocht et al., Journal of Vacuum Science and Technology B 27, 209, 2009). No measured shift was compared for Ga.", "limits": "There is no silicon channel, gate metal or fixed charge, and the layer was put at the interface by hand. The potentials have no explicit long-range electrostatics. PET-MAD's energies favour large dipoles more than r²SCAN's do, so it probably exaggerates differences between layers. The slab's free faces can set its gap. The melt's height is fixed by an assumed volume for each oxide, which the added thickness mostly repeats.", "note": "This is one small glass. Its step scatters from glass to glass by 0.6 to 1.2 V, depending on the layer, so only the mean of many is a prediction. A state's shares are as our DFT code divides it among the atoms, and another division would give other shares.", "caution": "Some of these results are doubtful; see the notes after them.", "zero_of_the_shifts": "The blank only adds HfO₂ to HfO₂, which should shift nothing, yet its vacuum step lies 0.26 ± 0.05 V from that of the stack with no layer, for an unknown cause. So the zero of these shifts is unsure by about that much, and those from the blank were mostly more negative than the measured ones. This layer's mean shift is negative from the blank and positive from the stack with no layer, so the calculation doesn't show which way it moves a threshold.", "threshold_shift_of_all_cells_V": {"mean": -0.204, "standard_error": 0.069, "cells": 127, "mean_from_the_stack_with_no_layer": 0.061}, "r2SCAN": {"vacuum_step_hafnia_less_silica_eV": -1.169, "slab_gap_eV": 3.794, "highest_filled_state_shares": {"O": 0.95, "Si": 0.0, "Hf": 0.05, "Ga": 0.0, "Dy": 0.0}, "lowest_empty_state_shares": {"O": 0.57, "Si": 0.28, "Hf": 0.01, "Ga": 0.12, "Dy": 0.03}, "threshold_shift_V": -0.121, "largest_force_left_eV_per_angstrom": 0.08, "dopants": {"Dy": {"effective_coordination_number": 5.24, "oxygen_bond_angstrom": 2.272, "share_of_its_oxygens_on_Si": 0.53, "share_of_its_oxygens_on_Hf": 0.47}, "Ga": {"effective_coordination_number": 3.8, "oxygen_bond_angstrom": 1.846, "share_of_its_oxygens_on_Si": 0.67, "share_of_its_oxygens_on_Hf": 0.2}}, "Si_O_Si_bridges": 40, "oxygens_on_one_Si": 16, "O_O_bonds": 0}, "structure_from_the_learned_potentials": {"cell_angstrom": [10.5, 10.5, 29.0], "elements": "O Si O Si O O O Si Si Si Si O O O O O O O Si O O O O O O O O Si Si O O O Si Si Si Si O O O O O Si O Si Si O O Si O O O Si Si Si O O Si O O O O O O O O O O Si Si O O Si O O O Hf Hf O O O O Hf Hf O O Hf O O O Hf Hf O Hf O O O O O O Hf Hf Hf O Hf Hf O O O O O O O O O Hf Hf Hf O O O O Hf Hf O O O Hf O O Hf O Hf Hf O Hf O O O O Hf O O O O O O Ga O O Dy O Dy Dy Ga O Ga O O O O Dy O Ga O", "tags": "00011100100010000111001100100010110000110000111000011111110011111011111012211122112222122111112111222211121111111112222122222211112121212212222211111111111111111111", "positions_angstrom": [[5.39, 8.342, 5.946], [2.246, 3.444, 6.03], [2.34, 6.485, 8.014], [2.102, 8.714, 11.497], [9.008, 4.872, 10.865], [5.425, 7.368, 13.154], [1.194, 2.421, 5.313], [0.856, 8.887, 6.529], [7.397, 4.424, 10.145], [4.861, 2.137, 6.645], [2.404, 6.354, 6.385], [0.125, 1.775, 7.638], [9.422, 9.471, 10.69], [1.341, 10.381, 6.091], [5.27, 7.155, 8.262], [6.27, 3.005, 6.657], [5.158, 4.375, 8.505], [3.691, 3.627, 10.47], [1.561, 1.052, 11.274], [5.165, 5.016, 14.412], [3.773, 2.955, 5.738], [7.704, 4.504, 8.54], [3.42, 9.178, 16.335], [3.618, 5.769, 12.268], [3.962, 6.274, 6.016], [1.108, 8.76, 8.126], [2.506, 7.744, 10.288], [6.443, 4.4, 7.509], [5.823, 9.786, 6.56], [7.312, 9.922, 5.971], [7.118, 0.244, 10.262], [1.628, 7.661, 5.79], [3.806, 1.987, 13.16], [9.532, 1.093, 13.325], [0.986, 2.712, 8.618], [5.941, 8.342, 9.118], [6.418, 5.698, 6.517], [5.719, 9.681, 8.189], [1.599, 10.034, 10.75], [0.951, 8.296, 12.555], [4.353, 1.982, 8.196], [0.433, 1.247, 6.134], [5.031, 0.62, 6.086], [8.786, 10.09, 6.524], [0.609, 7.236, 16.947], [5.208, 8.436, 10.569], [3.358, 6.983, 14.723], [1.553, 7.498, 9.028], [9.752, 8.802, 6.261], [9.444, 0.815, 5.672], [1.853, 4.984, 5.695], [2.918, 4.408, 11.714], [0.097, 5.09, 10.316], [4.318, 6.182, 13.693], [8.13, 1.56, 12.603], [0.333, 1.302, 12.325], [5.056, 8.623, 12.147], [3.01, 1.13, 12.01], [0.121, 3.906, 9.265], [8.699, 10.322, 8.139], [7.536, 8.273, 9.347], [6.668, 5.555, 11.016], [6.353, 3.036, 10.216], [0.298, 6.588, 9.682], [1.521, 1.932, 9.93], [2.088, 3.343, 7.629], [1.358, 4.784, 11.335], [8.242, 9.758, 9.626], [4.827, 3.114, 9.417], [5.426, 2.0, 12.838], [3.44, 8.903, 12.45], [5.295, 6.881, 6.66], [6.106, 7.555, 20.082], [7.782, 0.533, 23.683], [7.453, 9.283, 21.87], [10.068, 5.872, 19.586], [3.814, 7.375, 16.824], [10.079, 6.141, 17.577], [10.222, 0.538, 23.632], [4.925, 9.289, 21.674], [2.009, 6.405, 17.235], [7.442, 7.74, 18.089], [1.091, 4.033, 22.159], [2.53, 4.032, 23.685], [4.972, 7.537, 23.632], [8.927, 5.783, 23.259], [5.951, 2.211, 18.064], [7.781, 4.033, 23.687], [2.204, 2.283, 21.871], [7.087, 0.521, 17.948], [5.015, 5.766, 19.483], [0.872, 2.589, 17.802], [2.269, 1.857, 16.195], [7.381, 0.165, 15.976], [2.531, 0.532, 23.685], [2.178, 3.764, 15.96], [0.418, 0.548, 19.94], [8.314, 8.095, 16.315], [7.454, 2.284, 21.872], [3.676, 5.782, 23.26], [3.677, 9.281, 23.259], [6.341, 4.034, 22.16], [0.531, 7.879, 15.46], [10.262, 2.444, 19.389], [7.338, 3.728, 18.371], [2.203, 9.283, 21.87], [1.117, 0.274, 15.628], [0.846, 7.478, 20.087], [6.0, 9.779, 12.78], [0.947, 4.222, 19.827], [8.808, 7.513, 19.566], [6.123, 3.973, 20.006], [8.004, 4.662, 13.613], [9.448, 1.899, 14.701], [4.512, 2.196, 19.506], [1.09, 0.533, 22.159], [8.927, 2.283, 23.26], [10.222, 4.038, 23.629], [10.176, 2.29, 21.675], [7.053, 3.994, 16.354], [7.782, 7.533, 23.684], [1.091, 7.533, 22.157], [8.927, 9.283, 23.259], [2.531, 7.531, 23.683], [10.175, 9.292, 21.673], [10.175, 5.792, 21.674], [4.76, 9.319, 19.62], [8.931, 4.183, 19.516], [3.924, 7.531, 18.879], [2.364, 4.228, 17.909], [2.204, 5.781, 21.87], [10.212, 9.145, 19.564], [6.341, 7.533, 22.159], [4.357, 5.258, 17.417], [6.34, 0.532, 22.158], [3.6, 0.402, 19.592], [7.454, 5.782, 21.873], [10.222, 7.538, 23.63], [8.657, 9.791, 18.377], [3.676, 2.282, 23.261], [4.926, 2.289, 21.676], [4.971, 4.037, 23.632], [4.972, 0.534, 23.631], [4.925, 5.792, 21.675], [3.494, 1.381, 14.617], [0.483, 8.683, 17.761], [9.62, 8.702, 12.324], [3.628, 4.165, 19.598], [3.384, 2.38, 17.786], [9.693, 9.932, 16.165], [5.821, 7.193, 16.161], [2.166, 9.092, 14.634], [7.443, 2.907, 14.429], [7.855, 5.903, 12.394], [8.286, 7.594, 12.924], [5.778, 5.286, 16.143], [6.015, 9.234, 17.996], [3.05, 3.425, 12.987], [8.547, 1.988, 18.329], [6.783, 5.797, 18.281], [6.955, 8.626, 14.758], [9.399, 9.972, 13.703], [6.596, 0.872, 11.867], [6.169, 0.463, 19.987]]}, "structure_after_r2SCAN": {"cell_angstrom": [10.5, 10.5, 29.0], "elements": "O Si O Si O O O Si Si Si Si O O O O O O O Si O O O O O O O O Si Si O O O Si Si Si Si O O O O O Si O Si Si O O Si O O O Si Si Si O O Si O O O O O O O O O O Si Si O O Si O O O Hf Hf O O O O Hf Hf O O Hf O O O Hf Hf O Hf O O O O O O Hf Hf Hf O Hf Hf O O O O O O O O O Hf Hf Hf O O O O Hf Hf O O O Hf O O Hf O Hf Hf O Hf O O O O Hf O O O O O O Ga O O Dy O Dy Dy Ga O Ga O O O O Dy O Ga O", "tags": "00011100100010000111001100100010110000110000111000011111110011111011111012211122112222122111112111222211121111111112222122222211112121212212222211111111111111111111", "positions_angstrom": [[5.39, 8.342, 5.946], [2.246, 3.444, 6.03], [2.34, 6.485, 8.014], [2.167, 8.721, 11.441], [9.008, 4.878, 10.835], [5.488, 7.393, 13.051], [1.194, 2.421, 5.313], [0.856, 8.887, 6.529], [7.399, 4.427, 10.139], [4.861, 2.137, 6.645], [2.404, 6.354, 6.385], [0.125, 1.775, 7.638], [9.47, 9.465, 10.636], [1.341, 10.381, 6.091], [5.27, 7.155, 8.262], [6.27, 3.005, 6.657], [5.158, 4.375, 8.505], [3.68, 3.633, 10.424], [1.694, 1.057, 11.215], [5.218, 5.039, 14.27], [3.773, 2.955, 5.738], [7.704, 4.504, 8.54], [3.517, 9.214, 16.222], [3.644, 5.789, 12.173], [3.962, 6.274, 6.016], [1.108, 8.76, 8.126], [2.555, 7.736, 10.247], [6.443, 4.4, 7.509], [5.823, 9.786, 6.56], [7.312, 9.922, 5.971], [7.142, 0.234, 10.222], [1.628, 7.661, 5.79], [3.92, 2.007, 13.064], [9.645, 1.108, 13.217], [0.986, 2.712, 8.618], [5.941, 8.342, 9.118], [6.418, 5.698, 6.517], [5.719, 9.681, 8.189], [1.702, 10.046, 10.687], [1.01, 8.297, 12.473], [4.353, 1.982, 8.196], [0.433, 1.247, 6.134], [5.031, 0.62, 6.086], [8.786, 10.09, 6.524], [0.712, 7.244, 16.704], [5.198, 8.469, 10.54], [3.419, 7.027, 14.583], [1.553, 7.498, 9.028], [9.752, 8.802, 6.261], [9.444, 0.815, 5.672], [1.853, 4.984, 5.695], [2.933, 4.419, 11.674], [0.104, 5.088, 10.316], [4.376, 6.21, 13.571], [8.267, 1.576, 12.453], [0.497, 1.301, 12.294], [5.102, 8.678, 12.109], [3.182, 1.162, 11.864], [0.121, 3.906, 9.265], [8.699, 10.322, 8.139], [7.537, 8.263, 9.341], [6.663, 5.575, 10.978], [6.357, 3.034, 10.208], [0.308, 6.593, 9.693], [1.575, 1.939, 9.89], [2.088, 3.343, 7.629], [1.362, 4.776, 11.331], [8.261, 9.74, 9.608], [4.83, 3.11, 9.406], [5.548, 2.054, 12.8], [3.49, 8.948, 12.404], [5.295, 6.881, 6.66], [6.28, 7.593, 19.817], [7.953, 0.552, 23.425], [7.625, 9.302, 21.612], [10.24, 5.894, 19.336], [3.918, 7.398, 16.637], [10.185, 6.147, 17.327], [10.394, 0.557, 23.374], [5.096, 9.309, 21.416], [2.116, 6.435, 17.039], [7.574, 7.767, 17.923], [1.262, 4.052, 21.901], [2.702, 4.051, 23.427], [5.143, 7.557, 23.374], [9.099, 5.803, 23.001], [6.091, 2.241, 17.818], [7.953, 4.052, 23.43], [2.376, 2.302, 21.613], [7.213, 0.545, 17.736], [5.163, 5.788, 19.257], [0.979, 2.62, 17.554], [2.351, 1.891, 16.022], [7.498, 0.19, 15.755], [2.703, 0.552, 23.427], [2.322, 3.796, 15.757], [0.568, 0.568, 19.672], [8.438, 8.109, 16.141], [7.625, 2.304, 21.614], [3.847, 5.802, 23.002], [3.848, 9.301, 23.001], [6.512, 4.054, 21.902], [0.632, 7.91, 15.234], [10.401, 2.462, 19.149], [7.499, 3.744, 18.152], [2.375, 9.302, 21.612], [1.2, 0.312, 15.462], [1.014, 7.495, 19.83], [6.048, 9.833, 12.724], [1.117, 4.241, 19.566], [8.975, 7.52, 19.357], [6.284, 3.986, 19.763], [8.041, 4.641, 13.493], [9.543, 1.923, 14.584], [4.666, 2.233, 19.276], [1.262, 0.553, 21.902], [9.099, 2.303, 23.002], [10.394, 4.058, 23.371], [10.348, 2.31, 21.417], [7.188, 4.028, 16.159], [7.954, 7.552, 23.426], [1.263, 7.553, 21.899], [9.098, 9.302, 23.001], [2.703, 7.551, 23.425], [10.347, 9.312, 21.415], [10.346, 5.811, 21.416], [4.889, 9.349, 19.376], [9.097, 4.207, 19.277], [4.064, 7.538, 18.692], [2.503, 4.261, 17.702], [2.375, 5.801, 21.612], [10.361, 9.163, 19.325], [6.512, 7.553, 21.901], [4.484, 5.289, 17.218], [6.512, 0.552, 21.9], [3.753, 0.438, 19.378], [7.625, 5.802, 21.615], [10.394, 7.558, 23.372], [8.77, 9.806, 18.187], [3.848, 2.302, 23.003], [5.098, 2.308, 21.418], [5.143, 4.057, 23.374], [5.144, 0.554, 23.373], [5.096, 5.811, 21.417], [3.593, 1.322, 14.476], [0.59, 8.69, 17.523], [9.693, 8.696, 12.262], [3.787, 4.192, 19.389], [3.496, 2.404, 17.591], [9.787, 9.944, 15.983], [5.923, 7.222, 15.971], [2.27, 9.168, 14.511], [7.536, 2.867, 14.311], [7.873, 5.93, 12.337], [8.332, 7.616, 12.852], [5.917, 5.32, 15.96], [6.138, 9.265, 17.751], [3.117, 3.423, 12.93], [8.692, 1.996, 18.102], [6.923, 5.814, 18.049], [7.045, 8.666, 14.637], [9.482, 9.994, 13.599], [6.679, 0.917, 11.805], [6.319, 0.484, 19.738]]}, "notes_on_the_results": {"known_limit": "Where our DFT code holds a lanthanide's 4f shell in the core, it uses pslibrary's PAW files with an added f projector. That projector was set by agreement with VASP, so a repeat in VASP isn't wholly independent. "}, "run_times": ["melt and quench of 2 cells with the learned potential PET-MAD, 64 runs (164 atoms): 2,379 to 7,115 s each on 4 vCPUs (AMD EPYC, Intel Xeon).", "r²SCAN relaxation in our DFT code, 128 runs (164 atoms): 133 to 1,207 s each on 16 vCPUs (AMD EPYC, Intel Xeon).", "HSE06 single point in our DFT code, 4 runs (164 atoms): 446 to 975 s each on 16 vCPUs (AMD EPYC, Intel Xeon)."]}